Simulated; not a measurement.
{"formula": "TiTa2W", "space_group": "Fm-3m", "property": "Bader charges", "method": {"name": "r²SCAN, with Bader's analysis of the density", "program": "our DFT code", "known_error": "In our tests on over 100 crystals, our DFT code's and VASP's mean charges of an element differed by 0.01 e in the median, and by about 0.3 e at most, in perchlorates, where our DFT code's match a calculation with all the electrons."}, "notes": ["A Bader charge is not an oxidation state: in a salt it's usually smaller, and in an alloy it also counts how the atoms share the space.", "Our own script averages the atoms' charges, and gives any maximum of the density on a bond between two like atoms of a non-metal or metalloid to those atoms.", "Electrons between the atoms, as in an electride, count as an atom's unless the density has a maximum there.", "The values leave out spin–orbit coupling.", "The remaining notes are on the crystal's structure and ground state.", "r²SCAN can give a metal moments that are too large, or that the real one lacks, and can choose the wrong order."], "caution": "The crystal's structure or ground state is in some doubt; see the notes after the results.", "values": {"mean_charges_e": {"Ti": 1.04, "Ta": 0.18, "W": -1.4}, "mean_basin_volumes_Å3": {"Ti": 10.8, "Ta": 17.6, "W": 22.3}}, "structure": {"cell": {"a": 6.493}, "sites": [["Ti", "4a", 0, 0, 0], ["Ta", "8c", 0.25, 0.25, 0.25], ["W", "4b", 0.5, 0.5, 0.5]], "relaxed_in": "r²SCAN", "starting_structure": "a calculated one from the Alexandria database"}, "ground_state": {"method": "r²SCAN", "program": "our DFT code", "energy_above_hull_meV_per_atom": 41, "magnetic_order": "antiferromagnetic", "kind_of_order_is_decided_in_this_method": false}, "notes_on_the_results": {"notes": ["The remaining notes are on the crystal's structure and ground state.", "The magnetic order is undecided, since the lowest states are too close to rank with confidence.", "In its magnetic order, a distortion strains the crystal by up to 0.8%, which is averaged out in the structure that is given."]}, "run_times": {"this_property": ["Our DFT code, r²SCAN single point with Bader charges (8 atoms, 1,728 k-points, spin-polarised): 39 s on 16 vCPUs (AMD EPYC)."]}}